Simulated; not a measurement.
{"formula": "FeCoB", "space_group": "Fmmm", "property": "plasma frequency and Fermi velocity", "method": {"name": "r²SCAN", "program": "The DFT code and BoltzTraP2 26.3.1", "known_error": "In our tests on 28 metals, its plasma frequencies missed the measured ones by 13% in the median and were mostly too high, most of all in the magnets Fe and FeSn, at 1.7 and 2.6 times the measured."}, "notes": ["BoltzTraP2 interpolated the bands from 621 irreducible k-points. The sums over the Fermi surface are at 300 K, without spin–orbit coupling. The plasma frequency is Drude's, unscreened. All electrons are taken to have one mean free path λ, which isn't calculated. Correlations that make electrons heavier are left out.", "These are the figures of the magnetic order that is given, and can change much with that order.", "The remaining notes are on the crystal's structure and ground state.", "r²SCAN puts the magnetic metals Cr, Fe and Co too low in energy beside many of their compounds, so one that has been made can seem unstable, most of all where that element is among its competing phases.", "r²SCAN can give a metal moments that are too large, or that the real one lacks, and can choose the wrong order."], "values": {"plasma_frequency_eV": 4.52, "rms_fermi_velocity_1e5_m_per_s": 3.7, "resistivity_times_mean_free_path_1e-16_ohm_m2": 10.6, "lowest_plasma_frequency_eV": 4.51, "highest_plasma_frequency_eV": 4.53, "resistivity_times_mean_free_path_along_best_axis_1e-16_ohm_m2": 9.03, "resistivity_times_mean_free_path_along_worst_axis_1e-16_ohm_m2": 12.1, "spin_polarisation_of_current_percent": 33}, "structure": {"cell": {"a": 4.163, "b": 7.084, "c": 7.185}, "sites": [["Fe", "8h", 0, 0.1645, 0], ["Co", "8i", 0, 0, 0.3334], ["B", "8f", 0.25, 0.25, 0.25]], "relaxed_in": "r²SCAN", "starting_structure": "a calculated one from the Materials Project"}, "ground_state": {"method": "r²SCAN", "program": "dft", "energy_above_hull_meV_per_atom": 45, "magnetic_order": "ferromagnetic"}, "notes_on_the_results": {"notes": ["The plasma frequency is 4.53 eV along a, 4.52 along b and 4.51 along c, with a root mean square of 4.52.", "The resistivity times λ is 9.03 × 10⁻¹⁶ Ω m² along a, 11.2 along c and 12.1 along b, with a harmonic mean of 10.6.", "The mean plasma frequency is 3.69 eV for the majority spin and 2.61 eV for the minority spin, which add in squares. In these sums the two spins have 0.10 and 0.40 states per eV and atom, with root-mean-square velocities of 6.69 and 2.39 × 10⁵ m/s. With one relaxation time, the current's spin polarisation is 33%, in favour of the majority spin."]}, "run_times": {"this_property": ["r²SCAN single point with band energies, 3 runs (6 atoms, 12×12×12 k-mesh, spin-polarised): from 12 s (bands at 621 k-points) to 16 s (bands at 216 k-points) on 16 vCPUs (Intel Xeon), summing to 41 s.", "BoltzTraP2, band interpolation and Boltzmann transport, 2 runs (6 atoms, 10 bands): 22 s (216 irreducible k-points) and 26 s (621 irreducible k-points) on 4 vCPUs (AMD EPYC).", "Together these used 14 vCPU-minutes."]}}